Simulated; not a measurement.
{"formula": "KMgH3", "space_group": "Pm-3m", "property": "dielectric response", "method": {"name": "r²SCAN perturbation theory, at 0 K", "program": "dft", "known_error": "In our tests against measurements, in r²SCAN, electronic permittivities of main-group and closed-shell compounds were typically 4% too high (65 crystals), and static ones under 20 were 4% off (85, mostly measured at room temperature)."}, "notes": ["The indices and the reflectance, at normal incidence, hold well below the gap and above the vibrations, and the polarisability is by Clausius and Mossotti's relation.", "Tensors have x along a and y in the plane of a and b, and a Born tensor is that of the atom at its site's listed position, with a row for each direction of the field.", "The listed frequencies are harmonic, at Γ and transverse, with each degenerate set given once. Stability away from Γ wasn't calculated.", "The remaining notes are on the crystal's structure and ground state.", "The gap in r²SCAN is typically 20 to 30% too narrow, by our tests."], "caution": "The crystal's structure or ground state is in some doubt; see the notes after the results.", "values": {"static_permittivity": 8.46, "electronic_permittivity": 3.29, "ionic_permittivity": 5.17, "refractive_index": 1.82, "principal_refractive_indices": [1.815, 1.815, 1.815], "birefringence": 0.0, "reflectance_below_the_gap": 0.084, "electronic_polarisability_Å3_per_formula_unit": 6.58, "static_permittivity_tensor": [[8.46, 0, 0], [0, 8.46, 0], [0, 0, 8.46]], "electronic_permittivity_tensor": [[3.29, 0, 0], [0, 3.29, 0], [0, 0, 3.29]], "born_charges_e": [{"site": "K", "mean": 0.98}, {"site": "Mg", "mean": 1.88}, {"site": "H", "mean": -0.95, "tensor": [[-1.23, 0, 0], [0, -0.81, 0], [0, 0, -0.81]]}], "infrared_active_frequencies_cm-1": [194, 622, 1207], "permittivity_that_each_adds": [0.14, 4.7, 0.33], "other_optical_frequencies_cm-1": [683], "highest_polar_longitudinal_frequency_cm-1": 1307}, "structure": {"cell": {"a": 3.992}, "sites": [["K", "1a", 0, 0, 0], ["Mg", "1b", 0.5, 0.5, 0.5], ["H", "3c", 0, 0.5, 0.5]], "relaxed_in": "r²SCAN", "starting_structure": "a measured one from the Crystallography Open Database"}, "ground_state": {"method": "r²SCAN", "program": "dft", "energy_above_hull_meV_per_atom": 0, "magnetic_order": "none"}, "notes_on_the_results": {"notes": ["Of the 5.17 that the ions add to the mean permittivity, 4.70 comes from the vibration at 622 cm⁻¹ (kinetic energy 93% H). The lowest vibration that adds 0.1 or more is at 194 cm⁻¹ (57% Mg and 41% K), and adds 0.14. The polar vibrations' mean frequency, weighted by what each adds and taken over inverse squares, is 568 cm⁻¹.", "The lowest optical vibration's kinetic energy is 57% Mg and 41% K, and the highest one's 99% H.", "The structure's symmetry forbids piezoelectricity.", "The remaining notes are on the crystal's structure and ground state.", "Learned potentials relaxed some other structures of this formula and put them higher, and DFT didn't calculate them, so one may still be lower."]}, "run_times": {"this_property": ["r²SCAN DFPT Γ-point phonons, permittivity and Born charges with their ground state (5 atoms, 128 k-points, further k-points of its own for the field's response): 12 s on 4 vCPUs (AMD EPYC)."]}}